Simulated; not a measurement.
{"formula": "Tl3Ac2UTe6", "space_group": "C2/m", "property": "magnetic ground state among collinear orders", "method": {"name": "r²SCAN+rVV10", "program": "dft", "known_error": "On compounds of Ce, Yb and the actinides in our tests, it told rightly whether a magnet has a net moment or is an antiferromagnet in 29 of 41, and gave moments to 30 of 43 that have no magnetic order."}, "notes": ["The moments are spins alone, and a site's is that within a sphere whose radius is about 0.4 of its atom's shortest bond.", "The values with spin–orbit coupling rest on a further run, with no atom moved and the spins started along c. All the others leave it out. A small change in an actinide's spin doesn't show that the coupling matters little.", "A partly filled 5f shell has several states in r²SCAN, and a calculation can end in one that is up to 0.1 eV per atom above the lowest, with another gap and another ranking of the magnetic orders.", "The moments on uranium are the spins alone, without the orbital moment, which opposes the spin and is usually as large or larger. The real moments on uranium, and their order, may be quite different, or they may vanish.", "With moments on an open 5f shell, the gap in r²SCAN+rVV10 was typically one to two thirds of HSE06's in our tests, both without spin–orbit coupling, which may narrow them.", "With spin–orbit coupling a gap in r²SCAN+rVV10 is usually too narrow, so it needn't be nearer the real one than the gap without."], "caution": "Some of these results are doubtful; see the notes after them.", "structure": {"cell": {"a": 8.139, "b": 14.088, "c": 8.492, "beta": 108.62}, "sites": [["Tl", "2a", 0, 0, 0], ["Tl", "4g", 0, 0.3307, 0], ["Ac", "4h", 0, 0.1662, 0.5], ["U", "2d", 0, 0.5, 0.5], ["Te", "4i", 0.2562, 0, 0.7313], ["Te", "8j", 0.2364, 0.3394, 0.7278]], "relaxed_in": "r²SCAN+rVV10", "starting_structure": "a calculated one from the Alexandria database"}, "values": {"magnetic_order": "antiferromagnetic", "kind_of_order_is_decided_in_this_method": false, "net_moment_μB_per_formula_unit": 0.0, "site_moments_μB": {"U": [2.79, -2.79]}, "with_spin_orbit": {"sizes_of_spin_moments_μB": {"U": 2.65}}, "without_it_on_the_same_k_points": {"sizes_of_spin_moments_μB": {"U": 2.78}}, "list_of_orders": [{"order": "the ground state's order (spins opposed in half of the U–U pairs at 8.14 Å and all at 8.49 Å)", "energy_meV_per_magnetic_atom": -0.4}, {"order": "spins opposed in all of the U–U pairs at 8.14 Å and all at 8.49 Å", "energy_meV_per_magnetic_atom": -0.3}, {"order": "spins opposed in none of the U–U pairs at 8.14 Å and all at 8.49 Å", "energy_meV_per_magnetic_atom": -0.3}, {"order": "spins opposed in all of the U–U pairs at 8.14 Å and none at 8.49 Å", "energy_meV_per_magnetic_atom": -0.2}, {"order": "parallel spins", "energy_meV_per_magnetic_atom": 0}]}, "ground_state": {"method": "r²SCAN+rVV10", "program": "dft", "energy_above_hull_meV_per_atom": 21}, "notes_on_the_results": {"notes": ["By their coarse meshes of k-points, the list's energies can be several meV off.", "The magnetic order is undecided, since the orders that were compared may have ended in different structures or states. The values are for the one that ends lowest. Spins are opposed in 2/3 of the U–U pairs at 8.14 Å and in all at 8.49 Å. The spins form alternating (1 1 −1) layers, 6.1 Å apart. With its spins parallel, the net moment is 3.00 μB per formula unit, which counts the spin outside the spheres too.", "This is the lowest state found from seven collinear starts. The list's distances and energies, per U, are from rougher runs with fewer k-points, on the structure relaxed from parallel spins. With the two compared states relaxed and with the full k-points, this state lies 12.0 meV per U below parallel spins. The list leaves out further states, from −0.1 up.", "The spins lie far apart for so large a coupling. So the final difference probably comes from a distortion or a state that only one of the orders reached.", "The ground state's band edges weren't searched for again with spin–orbit coupling, so its gap with that may be too wide."]}}